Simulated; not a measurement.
{"conductor": "CoSi2 (fluorite)", "grain_boundary": "asymmetric 51.7° boundary (6 -8 5)/(2 0 -1) (Σ25)", "series": ["Asymmetric high-angle grain boundaries in CoSi2 (fluorite)", "The asymmetric 51.7° boundary (6 -8 5)/(2 0 -1) (Σ25) in cubic conductors"], "method_of_the_energies": "Plane-wave PAW DFT in our DFT code, at 0 K, without vibrations or spin–orbit coupling. The periodic cell has 369 atoms, and two boundaries about 15 Å apart, which an inversion makes alike. r²SCAN relaxed its atoms (to 0.015 eV/Å, on a coarser mesh, and without the program's test for saddles) and its third vector. The energies are single points on a mesh of 14 k-points in the whole zone, in a single layer along the normal, with a Gaussian smearing of 0.15 eV extrapolated to none, and with the search for lower electronic states on. Those in PBEsol and RPBE are on r²SCAN's structures, scaled evenly to each method's own bulk volume. The plane waves fade out smoothly around 510 eV in r²SCAN, 450 eV in PBEsol and 450 eV in RPBE. The boundary's energy is the excess over the perfect crystal, on the same k-points in the plane, so that much of their error cancels.", "method_of_the_resistance": "Landauer transmission at zero bias between two semi-infinite perfect crystals, from plane-wave PAW DFT in our DFT code, in r²SCAN, PBEsol and LAK (the meta-GGA of Lebeda, Aschebrock and Kümmel), all on one structure. The junction's potential comes from a slab of 567 atoms, with about 15 Å or more of each crystal, k-points that span 38 Å or more, a Gaussian smearing of 0.1 eV and no search for lower electronic states. Each crystal's potential comes from a bulk run of its own. The plane waves fade out smoothly around 510 eV in r²SCAN, 390 eV in PBEsol and 570 eV in LAK. The conductance per area, G, is averaged over the electrons' energies at 300 K, with the atoms at rest, and is summed over 32 inequivalent k-points in r²SCAN, on a fixed mesh of 10×6. With G₁ and G₂ the perfect crystals' ballistic conductances, the specific resistance is 1/G − (1/G₁ + 1/G₂)/2, a formula that takes the arriving electrons' directions to be randomised. 1 fΩ m² is 10⁻¹⁵ Ω m². The junction is one boundary of the periodic cell, cut midway to the next on each side, and not relaxed again. The program's second, refined self-consistent run was left out.", "structure_found_by": "Learned potentials only proposed the structures. 4 independent searches, and one more from their best, made 5,602 trials on the learned PET-MAD-XS, many with annealing, that varied the grains' slide and the boundary's number of atoms, and exchanged unlike atoms, at the crystal's own composition. The learned PET-MAD ranked the best, and another learned potential annealed the lowest again. r²SCAN relaxed 29 candidates, and this is the lowest that ended soundly, as the relaxation's mesh ranked them. No larger repeat was tried, and the search kept the boundary to a layer about 10 Å thick.", "tests": "These tests began from our usual meshes, which have a single layer of k-points along the normal. We tested one randomly drawn high-angle boundary in each of nine conductors, in r²SCAN. Grains about 1.7 times as thick changed the energy by at most 3%. Outside MoSi2, they changed the resistance by 4% in Cu and by under 2% in the rest. In six, 18 Å of each crystal in place of 11, and a finer sum over k-points, each changed the resistance by under 1%. MoSi2's changed by 7% with a longer slab and by 2% with a finer sum. Searches twice as long, from other seeds, changed the energy by at most 1.9% for eight boundaries in elemental metals and eight in compounds, but two of their resistances by 5 and 9%. For one boundary each in CoAl, RhAl, IrAl, NiSi and NiSi2, 22 Å of each crystal in place of 15 changed the resistance by at most 0.4%, though a crystal's potential had strayed by up to 0.5 eV. On 15 ordered grain boundaries in 11 conductors, 25 Å of each crystal in the slab changed the resistance by at most 0.5%. As a second code, SIESTA with TBtrans repeated 21 of our smaller general boundaries and faults in PBEsol, on the same structures and by the same formula. Of those, 9 had guests, and all were drawn at random. Our DFT code's whole resistance differed from SIESTA's by a median 0.9%, and by at most 19%.", "lab_check": "We found no usable measurement of the resistance of a boundary or fault in such a compound. On elemental metals' clean boundaries this method missed its lab check, as in earlier studies, since real polycrystals resisted up to several times as much. These energies haven't been compared with measurements.", "geometry": {"chosen": "At random, from the boundaries with unlike planes on the two sides that fit a small periodic cell, are turned by over 15° and lie over 10° from a symmetric one, leaving out those near Σ3 to Σ11. It stands for a general boundary, but isn't a draw from a real film's.", "lower grain": {"plane": "(6 -8 5)", "along_x": "[3 1 -2]"}, "upper grain": {"plane": "(2 0 -1)", "along_x": "[-1 3 -2]"}, "disorientation_deg": 51.7, "that_smallest_equivalent_rotation's_axis_from_the_boundary's_normal_deg": 59, "sigma": 25, "largest_strain_of_either_grain_in_the_plane_percent": 0.0, "r²SCAN_lattice_constants_A": [5.316, 5.316, 5.316]}, "doubts": ["Some of these results are doubtful; see the notes after them."], "energy_J_m2": {"r²SCAN": 1.31, "PBEsol": 1.21, "RPBE": 1.05}, "resistance": {"r²SCAN": {"specific_resistance_fOhm_m2": 2.08, "conductance_per_fOhm_m2": 0.3018, "perfect_crystal's_ballistic_conductance_per_fOhm_m2": {"lower grain": 0.821, "upper grain": 0.798}, "percent_of_channels_reflected": {"lower grain": 63.3, "upper grain": 62.2}, "percent_that_must_reflect_for_want_of_a_channel_at_the_same_wavevector_of_this_cell": {"lower grain": 5.0, "upper grain": 3.0}, "change_in_the_resistance_on_every_other_k_point_percent": 0.5}, "PBEsol": {"specific_resistance_fOhm_m2": 1.99, "conductance_per_fOhm_m2": 0.3109, "perfect_crystal's_ballistic_conductance_per_fOhm_m2": {"lower grain": 0.828, "upper grain": 0.806}, "percent_of_channels_reflected": {"lower grain": 62.4, "upper grain": 61.5}, "percent_that_must_reflect_for_want_of_a_channel_at_the_same_wavevector_of_this_cell": {"lower grain": 5.0, "upper grain": 3.0}, "change_in_the_resistance_on_every_other_k_point_percent": 0.9}, "LAK": {"specific_resistance_fOhm_m2": 2.17, "conductance_per_fOhm_m2": 0.2928, "perfect_crystal's_ballistic_conductance_per_fOhm_m2": {"lower grain": 0.815, "upper grain": 0.791}, "percent_of_channels_reflected": {"lower grain": 64.1, "upper grain": 63.0}, "percent_that_must_reflect_for_want_of_a_channel_at_the_same_wavevector_of_this_cell": {"lower grain": 5.0, "upper grain": 2.0}, "change_in_the_resistance_on_every_other_k_point_percent": 0.4}}, "its_range_across_methods_as_percent_of_their_mean": 8.5, "resistivity_that_one_such_boundary_across_a_line_every_10_nm_would_add_uOhm_cm": {"r²SCAN": 20.8, "PBEsol": 19.9, "LAK": 21.7}, "resistance_over_that_of_a_wall_that_scatters_every_electron_at_random": {"r²SCAN": 1.7, "PBEsol": 1.6, "LAK": 1.7}, "copper_by_the_same_methods": {"of": "the same boundary", "specific_resistance_fOhm_m2": {"r²SCAN": 0.184, "PBEsol": 0.184, "LAK": 0.189}, "this_one's_over_that": {"r²SCAN": 11, "PBEsol": 11, "LAK": 11}}, "another_form_of_this_boundary": {"about": "In r²SCAN, the highest form on which one of the searches ended, as the relaxation's mesh ranked them.", "energy_J_m2": 1.39, "specific_resistance_fOhm_m2": 1.93}, "the_boundary": {"about": "In r²SCAN, against the perfect crystal with as many atoms. An atom is disturbed if its dozen or so nearest neighbours lie, as a root mean square, over 0.23 Å from their places on either side, where one of the wrong element counts as missing.", "repeat's_area_A2": 157.9, "excess_volume_A3_per_A2": 0.16, "disturbed_atoms_per_nm2": 54.4, "thickness_of_their_layer_A": 7.7, "change_in_pairs_within_2.48_A_per_nm2": {"Si–Si": 9.5, "Si–Co": -15.2, "Co–Co": 0.0}, "shortest_distances_A": {"Si–Si": {"here": 2.3, "in_the_bulk": 2.66}, "Si–Co": {"here": 2.16, "in_the_bulk": 2.3}, "Co–Co": {"here": 2.49, "in_the_bulk": 3.76}}, "roomiest_hole's_distance_to_its_atoms_A": {"here": 2.5, "in_the_bulk": 2.3}}, "structure": {"repeat_in_the_plane_A": [[9.9445, 0.0, 0.0], [1.4206, 15.8832, 0.0]], "lower_crystal": {"fills_the_heights_below_A": -0.059, "vectors_A": [[-9.9445, 0.0, 0.0], [-1.4206, -15.8832, 0.0], [3.5516, -1.2071, 0.2377]], "atoms_A": [["Co", 3.196, -2.51, -1.07], ["Si", 3.907, -0.349, -0.713], ["Si", 5.327, 3.971, 0.0]]}, "atoms_between_A": [["Si", 5.338, 3.963, -0.01], ["Si", 6.027, 11.92, 0.01], ["Co", 2.488, 7.308, 0.074], ["Si", 8.88, 2.791, 0.25], ["Si", 9.591, 10.73, 0.346], ["Co", 6.057, 6.127, 0.37], ["Si", 2.454, 1.542, 0.387], ["Si", 3.178, 9.488, 0.436], ["Co", 9.621, 4.93, 0.611], ["Si", 6.739, 8.304, 0.736], ["Co", 3.169, 3.694, 0.762], ["Si", 6.11, 0.353, 0.797], ["Si", 10.313, 7.09, 0.923], ["Si", 11.024, 15.025, 0.924], ["Si", 3.911, 5.851, 1.1], ["Si", 4.625, 13.769, 1.138], ["Co", 6.785, 2.522, 1.168], ["Co", 0.318, 1.325, 1.333], ["Co", 3.927, 0.057, 1.426], ["Si", 7.483, 4.689, 1.462], ["Si", 8.214, 12.611, 1.496], ["Si", 1.746, 11.395, 1.654], ["Si", 1.068, 3.477, 1.691], ["Si", 4.597, 2.233, 1.796], ["Si", 5.321, 10.187, 1.88], ["Co", 8.96, 14.785, 1.922], ["Co", 2.471, 13.537, 1.981], ["Si", 8.854, 9.044, 2.163], ["Si", 3.217, 15.697, 2.226], ["Si", 8.18, 1.069, 2.273], ["Si", 2.469, 7.801, 2.306], ["Co", 6.064, 12.318, 2.308], ["Si", 6.761, 14.497, 2.562], ["Si", 6.087, 6.584, 2.612], ["Co", 9.608, 11.179, 2.688], ["Co", 3.174, 9.946, 2.688], ["Si", 9.602, 5.38, 2.846], ["Si", 3.192, 4.172, 3.001], ["Co", 6.741, 8.775, 3.01], ["Si", 10.34, 13.301, 3.014], ["Si", 3.899, 12.101, 3.059], ["Co", 10.254, 7.56, 3.159], ["Co", 3.931, 6.303, 3.334], ["Si", 6.852, 2.928, 3.454], ["Si", 7.491, 10.892, 3.486], ["Si", 0.303, 1.794, 3.559], ["Si", 3.988, 0.496, 3.639], ["Si", 1.086, 9.665, 3.64], ["Si", 4.607, 8.485, 3.731], ["Co", 7.508, 5.122, 3.75], ["Co", 4.647, 2.682, 4.037], ["Co", 1.038, 3.962, 4.054], ["Si", 8.137, 7.328, 4.097], ["Si", 1.804, 6.149, 4.111], ["Si", 8.964, 15.191, 4.161], ["Si", 2.494, 13.993, 4.186], ["Co", 1.85, 0.279, 4.411], ["Si", 5.349, 4.836, 4.454], ["Si", 6.07, 12.73, 4.54], ["Si", 2.508, 2.411, 4.678], ["Co", 6.803, 14.887, 4.836], ["Co", 8.19, 1.48, 4.875], ["Si", 3.193, 10.413, 4.886], ["Si", 8.872, 3.716, 4.949], ["Si", 9.692, 11.506, 4.971], ["Si", 5.88, 1.226, 5.237], ["Si", 6.638, 9.17, 5.241], ["Si", 11.175, 15.849, 5.322], ["Co", 3.844, 12.596, 5.347], ["Si", 10.11, 8.004, 5.4], ["Si", 4.625, 14.739, 5.413], ["Co", 10.467, 13.732, 5.491], ["Si", 4.019, 6.754, 5.519], ["Si", 8.24, 13.497, 5.916], ["Co", 7.532, 11.263, 5.941], ["Si", 7.517, 5.606, 5.957], ["Co", 1.305, 9.81, 6.005], ["Co", 4.469, 8.937, 6.008], ["Si", 0.925, 5.011, 6.074], ["Si", 4.351, 3.105, 6.212], ["Si", 5.216, 11.026, 6.248], ["Co", 1.889, 6.961, 6.282], ["Si", 1.802, 11.929, 6.4], ["Co", 8.095, 7.891, 6.424], ["Si", 1.701, 0.913, 6.515], ["Co", 5.307, 5.211, 6.727], ["Co", 1.94, 3.17, 6.746], ["Si", 9.479, 2.136, 6.949], ["Si", 9.197, 9.939, 6.969], ["Si", 6.399, 15.064, 7.101], ["Si", 7.331, 0.901, 7.102], ["Si", 6.019, 7.376, 7.107], ["Si", 3.104, 5.155, 7.263], ["Co", 9.139, 4.395, 7.317], ["Si", 4.391, 13.28, 7.349], ["Co", 5.19, 1.387, 7.599], ["Co", 2.228, 13.735, 7.607], ["Si", 9.609, 6.65, 7.691], ["Co", 3.852, 7.308, 7.781], ["Si", 10.03, 14.535, 7.883], ["Si", 1.733, 8.193, 8.154], ["Si", 3.767, 9.612, 8.156], ["Si", 7.897, 12.998, 8.198], ["Si", 7.127, 5.078, 8.325], ["Si", 6.035, 11.471, 8.353], ["Si", 3.039, 1.866, 8.374], ["Si", 0.812, 0.014, 8.442], ["Si", 5.047, 3.589, 8.464], ["Co", 1.518, 10.427, 8.484], ["Co", 8.711, 0.919, 8.781], ["Co", 5.866, 13.706, 8.866], ["Co", 7.497, 7.354, 8.872], ["Co", 2.771, 3.995, 9.12], ["Si", 0.633, 4.774, 9.246], ["Si", 8.638, 3.164, 9.331], ["Si", 9.398, 11.066, 9.335], ["Si", 1.581, 12.597, 9.387], ["Si", 4.451, 0.043, 9.451], ["Si", 6.566, 1.605, 9.465], ["Si", 7.276, 9.496, 9.477], ["Si", 3.674, 14.195, 9.488], ["Si", 5.231, 7.854, 9.505], ["Si", 2.922, 6.25, 9.555], ["Co", 0.682, 7.01, 9.81], ["Co", 9.381, 13.304, 9.818], ["Co", 5.16, 10.136, 9.927], ["Co", 2.291, 0.516, 10.099], ["Co", 6.548, 3.812, 10.101], ["Si", 2.973, 10.733, 10.435], ["Si", 0.888, 9.224, 10.475], ["Si", 9.405, 15.518, 10.573], ["Si", 0.134, 1.21, 10.628], ["Si", 7.288, 13.993, 10.638], ["Si", 5.125, 12.362, 10.649], ["Si", 6.605, 6.058, 10.655], ["Si", 4.362, 4.385, 10.743], ["Si", 8.673, 7.602, 10.765], ["Si", 2.293, 2.66, 10.822], ["Co", 10.121, 3.47, 11.091], ["Co", 8.718, 9.869, 11.145], ["Co", 2.969, 12.915, 11.19], ["Co", 5.871, 0.317, 11.221], ["Co", 4.416, 6.627, 11.238], ["Si", 10.779, 13.614, 11.71], ["Si", 2.217, 7.274, 11.718], ["Si", 10.08, 5.697, 11.724], ["Si", 8.698, 12.09, 11.741], ["Si", 4.435, 8.879, 11.76], ["Si", 6.559, 10.463, 11.789], ["Si", 7.996, 4.099, 11.853], ["Si", 2.985, 15.146, 11.866], ["Si", 3.732, 0.874, 11.875], ["Si", 5.846, 2.522, 11.878], ["Co", 2.288, 9.492, 12.261], ["Co", 6.572, 12.689, 12.378], ["Co", 10.797, 15.823, 12.39], ["Co", 7.979, 6.323, 12.474], ["Co", 3.708, 3.096, 12.513], ["Si", 10.115, 10.144, 12.957], ["Si", 9.404, 2.19, 12.966], ["Si", 4.41, 13.276, 12.982], ["Si", 2.284, 11.691, 12.984], ["Si", 7.984, 8.586, 12.99], ["Si", 6.554, 14.903, 13.004], ["Si", 1.545, 3.76, 13.009], ["Si", 5.843, 6.963, 13.014], ["Si", 7.276, 0.608, 13.016], ["Si", 3.699, 5.347, 13.025], ["Co", 1.549, 6.009, 13.511], ["Co", 10.103, 12.373, 13.534], ["Co", 5.834, 9.202, 13.549], ["Co", 4.408, 15.489, 13.629], ["Co", 7.303, 2.824, 13.639], ["Si", 1.577, 8.24, 14.1], ["Si", 3.679, 9.805, 14.117], ["Si", 5.833, 11.42, 14.156], ["Si", 7.987, 13.022, 14.164], ["Si", 10.104, 14.58, 14.203], ["Si", 0.844, 0.253, 14.204], ["Si", 9.395, 6.641, 14.227], ["Si", 7.277, 5.048, 14.236], ["Si", 5.159, 3.45, 14.243], ["Si", 2.975, 1.825, 14.244], ["Co", 9.417, 8.889, 14.764], ["Co", 3.695, 12.016, 14.769], ["Co", 5.124, 5.686, 14.778], ["Co", 7.974, 15.239, 14.787], ["Co", 0.832, 2.483, 14.792]], "upper_crystal": {"fills_the_heights_above_A": 15.075, "vectors_A": [[4.2619, 3.1766, 0.0], [-1.4207, 6.3533, 0.0], [-0.7103, -3.4943, 1.1886]], "atoms_A": [["Co", 5.124, 5.686, 14.778], ["Si", 5.124, 7.909, 15.372], ["Si", 5.124, 12.357, 16.561]]}}, "notes_on_the_results": {"doubts": ["Atoms in the middle between the two boundaries lie up to 0.2 Å from the crystal's sites, so the junction is strained where it meets the perfect crystals, and a longer cell may give other values.", "In PBEsol: a crystal's potential in the slab strays from its bulk's by over 0.15 eV somewhere, so the slab may be too short."]}, "run_times": ["r²SCAN relaxation of the bulk, in our DFT code (3 atoms): 9 s on 16 vCPUs (AMD EPYC).", "search for the boundary's low forms, on the learned potentials PET-MAD-XS and PET-MAD, 5 runs: 9,696 to 9,852 s each on 32 vCPUs (AMD EPYC, Intel Xeon).", "anneals by molecular dynamics, and relaxations with a learned potential, and not DFT, 3 runs (369 to 384 atoms): 628 to 702 s each on one shared H100.", "r²SCAN relaxation of a form of the boundary, in our DFT code, 29 runs (369 to 402 atoms): 16 to 31 s each on one H100.", "r²SCAN single points of the grains' perfect crystals, in our DFT code, 2 runs (3 atoms): 7 to 14 s each on one H100.", "r²SCAN single point of the bicrystal, in our DFT code, 2 runs (369 to 384 atoms): 88 to 115 s each on one H100.", "PBEsol relaxation of the bulk, in our DFT code (3 atoms): 7 s on 16 vCPUs (AMD EPYC).", "PBEsol single point of the bicrystal, in our DFT code (369 atoms): 42 s on one H100.", "PBEsol single points of the grains' perfect crystals, in our DFT code (3 atoms): 18 s on one H100.", "RPBE relaxation of the bulk, in our DFT code (3 atoms): 10 s on 16 vCPUs (AMD EPYC).", "RPBE single point of the bicrystal, in our DFT code (369 atoms): 36 s on one H100.", "RPBE single points of the grains' perfect crystals, in our DFT code (3 atoms): 18 s on one H100.", "r²SCAN transmission in our DFT code, 2 runs (567 to 574 atoms): 747 to 764 s each on one H100.", "PBEsol transmission in our DFT code (567 atoms): 311 s on one H100.", "LAK transmission in our DFT code (567 atoms): 922 s on one H100."]}